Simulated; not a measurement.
{"material": "A free film of polar orthorhombic (Pca2₁) HfO2 with (110) faces, 8 layers of cations thick, at its crystal's own lattice, with 2 × (H2O taken up) on each face of the cell", "series": ["A free film of polar orthorhombic (Pca2₁) HfO2 with (110) faces, 8 layers of cations thick, at its crystal's own lattice, with both faces ended alike. What changes is the ending.", "A free film of HfO2 with faces that come from the fluorite cube's {110}, 8 layers of cations thick, at its crystal's own lattice, with 2 × (H2O taken up) on each face of the cell. What changes is the phase and its face.", "A free film of polar orthorhombic (Pca2₁) HfO2 with (110) faces, 8 layers of cations thick, at its crystal's own lattice, with n × (H2O taken up) on each face of the cell. What changes is the number n.", "A free film of a compound in the phase polar orthorhombic (Pca2₁) with (110) faces, 8 layers of cations thick, at its crystal's own lattice, with 2 × (H2O taken up) on each face of the cell. What changes is the compound."], "method": "Plane-wave PAW DFT in VASP 6.6.1, with static nuclei and a 600 eV cutoff, on a neutral periodic film of Hf16O36H8 with 14 Å of vacuum and a dipole correction. It was cut from the crystal's r²SCAN+rVV10 structure (indexed on a cell of 5.225, 5.015 and 5.038 Å at 90.0°, 90.0° and 90.0°), with a face of 5.038 × 7.242 Å at 90.0°. Energies are on a 2×1 k-mesh that is shifted off Γ. Levels are on a 2×2 one with Γ, which can miss a band's edge, and so are HSE06's energies, as differences from r²SCAN+rVV10's. One-shot HSE06 is HSE06's energy and levels on r²SCAN+rVV10's orbitals, without self-consistency. There is no vibrational energy, substrate or electrode. The learned potential PET-MAD, with an electrostatic term of ours, relaxed 761 arrangements of a face on 2 cuts of the crystal, with the inside held, and then 61 whole films. It also relaxed 1 start made from the forms that like films take at another thickness or strain, in a smaller cell or in a like compound. With steps from PET-MAD, r²SCAN+rVV10 relaxed 3 structures, and this is the lowest that keeps the phase. The others ended +0.02 and +0.05 eV from it. No larger cell was searched, and no other phase unless this film or a like one fell into it. Every atom was free, with no symmetry. The other functionals' values are single points on that structure and on its crystal's. By our own marks, a film keeps its phase if at most a twentieth of its middle layers' bonds break, as few are new, and as vectors they lie within 0.35 Å of the crystal's on average. A bond that moves by over 1.2 Å counts as broken.", "known_errors": ["r²SCAN+rVV10's adsorption energies of water, with no vibrations, against 10 heats measured on oxides' powders: 39% off on average (our mark is 25%), and 10 are too large in size; the changes between them are 59% off (mark 50%), and 26 of 33 go the right way. This missed our marks.", "r²SCAN+rVV10's adsorption energies of water and ammonia, with no vibrations, against 6 from thermal desorption off single faces of TiO2 and MgO: 24% off on average (our mark is 25%), and 5 are too large in size; the changes between them are 40% off (mark 50%), and 6 of 6 go the right way. This met our marks.", "r²SCAN+rVV10's surface energies with water, against 7 measured on powders: 62% off on average (our mark is 25%), and 0 are too large in size; the changes between them are 92% off (mark 50%), and 13 of 17 go the right way. This missed our marks.", "The crystals' ionisation energies in HSE06, one-shot or self-consistent, against 9 from photoemission on oxides and GaN: 7% off on average (our mark is 10%), and 3 are too large in size; the changes between them are 71% off (mark 50%), and 24 of 27 go the right way. This missed our marks.", "A search with twice the effort, from another seed, found a lower form, by over 0.02 J/m², in 3 of 34 films with an ending or moved ions that keep their phase. The largest gain was 0.09 J/m², or 8% of their mean surface energy.", "The records give the forms so found, but a film with no such start may have missed as much.", "With hydrogen on the faces, the levels depend on which of several nearly tied arrangements is lowest. In 33 of our first 94 watered films with several forms, those within 0.1 eV of each other differed by over 0.5 eV in the vacuum's step, and by up to 1.9 eV, or 30% of an ionisation energy.", "In PBEsol, Quantum ESPRESSO's energies for each area differ from VASP's by 1.1% on average, in 82 of our bare films.", "On average over the 348 of our bare HfO2 films that had both, one-shot HSE06 differs from self-consistent HSE06 by 0.3% in the energy for each area, +0.05 eV (+0.6%) in the ionisation energy and +0.13 eV (+2.5%) in the gap.", "Another code, our DFT code, with its own PAW files, puts the polar, antipolar and tetragonal crystals' r²SCAN+rVV10 energies over the monoclinic's within 2.1 meV per cation of VASP's, and within 3.5%."], "thickness_at_the_crystal's_density_nm": 1.45, "r²SCAN+rVV10_phase": "Of the 78 bonds that its middle has as cut, it has broken 0, and it has made 0 new. As vectors they lie 0.05 Å from the crystal's. The coordination there is 6.8. So it keeps its phase.", "energies": {"about": "The film's energy over that of its crystal and the gases, for the area of its two faces, so it's their mean. The cell takes up 4 H2O, as free molecules at 0 K.", "surface_energy_J_per_m2": {"r²SCAN+rVV10": 0.216, "r²SCAN": 0.08, "PBEsol": 0.076, "LDA": -0.023, "one-shot HSE06": 0.074, "spread_as_percent_of_the_main_value": 111}, "the_compound's_usual_phase": "monoclinic (P2₁/c)", "the_film's_energy_over_that_phase's_crystal_and_the_gases_meV_per_cation": {"r²SCAN+rVV10": 106.2, "r²SCAN": 84.4, "PBEsol": 81.5, "LDA": 42.1, "one-shot HSE06": 93.0}, "its_own_crystal's_part_of_that_meV_per_cation": {"r²SCAN+rVV10": 44.8, "r²SCAN": 61.7, "PBEsol": 60.0, "LDA": 48.6, "one-shot HSE06": 71.9}, "coverage": "5.48 × (H2O taken up) per nm²", "energy_of_the_change_from_the_bare_film_eV": {"for": "each (H2O taken up)", "r²SCAN+rVV10": -2.115, "r²SCAN": -1.984, "PBEsol": -1.829, "LDA": -2.158, "one-shot HSE06": -1.819, "methods_agree_on_the_sign": "yes"}}, "r²SCAN+rVV10_stress": {"about": "The film's stress beyond its crystal's, as the mean of its two faces. It's positive where a face would shrink, and x is along the cell's first axis.", "surface_stress_N_per_m": {"xx": -1.31, "yy": -1.06, "xy": 0.0}}, "r²SCAN+rVV10_polarisation": {"cations'_mean_shift_against_the_anions_along_x_y_and_the_normal_A": {"in_the_crystal": [-0.287, 0.0, 0.0], "in_the_film's_middle": [-0.278, 0.0, 0.0]}, "about_that_shift": "The film's is the crystal's, plus the mean change in each middle cation's offset from the centre of the 8 anions that are its nearest in the unstrained crystal.", "that_shift_in_the_middle_along_the_crystal's_as_percent_of_it": 97}, "levels_eV": {"the_top's_vacuum_over_the_bottom's": {"r²SCAN+rVV10": 0.01, "r²SCAN": 0.01, "PBEsol": 0.01, "LDA": 0.01}, "about_the_edges": "Against the vacuum beside each face. The film's own edges are its last filled and first empty levels, wherever in the film they lie. The crystal's edges are those of the bulk, placed by the mean potential at the middle layers' cations, so they leave out surface states and confinement.", "the_film's_own_edges": {"r²SCAN+rVV10": {"top": {"ionisation_energy": 6.81, "electron_affinity": 1.73}, "bottom": {"ionisation_energy": 6.8, "electron_affinity": 1.72}, "gap": 5.08}, "one-shot HSE06": {"top": {"ionisation_energy": 7.57, "electron_affinity": 1.23}, "bottom": {"ionisation_energy": 7.56, "electron_affinity": 1.23}, "gap": 6.34}}, "the_crystal's_edges": {"r²SCAN+rVV10": {"top": {"ionisation_energy": 6.77, "electron_affinity": 1.76}, "bottom": {"ionisation_energy": 6.76, "electron_affinity": 1.76}, "gap": 5.01}, "one-shot HSE06": {"top": {"ionisation_energy": 7.52, "electron_affinity": 1.25}, "bottom": {"ionisation_energy": 7.52, "electron_affinity": 1.25}, "gap": 6.27}}, "change_in_the_crystal's_ionisation_energy_from_the_bare_film_as_the_faces'_mean": {"r²SCAN+rVV10": 0.53, "one-shot HSE06": 0.53, "methods_agree_on_the_sign": "yes"}}, "r²SCAN+rVV10_structure": {"about": "Coordinations are Hoppe's effective ones, with their weighted bond lengths. An anion's charge is Bader's, with its hydrogens'. A face's anions are those down to 1.2 Å under its outer layer of cations.", "space_group_within_0.05_A": "P2_1", "its_cut_leaves_two_like_faces": true, "the_crystal": {"coordination": 6.8, "bond_A": 2.131, "bader_charge_e": 2.66, "anions": ["4 O on 3 cations at 2.10 Å, -1.32 e", "4 O on 4 cations at 2.17 Å, -1.34 e"]}, "layers_of_cations_from_the_top": {"coordination": [6.1, 6.6, 6.8, 6.8, 6.8, 6.8, 6.6, 6.1], "bond_A": [2.091, 2.119, 2.129, 2.129, 2.129, 2.129, 2.119, 2.091], "bader_charge_e": [2.66, 2.66, 2.66, 2.66, 2.66, 2.66, 2.66, 2.66]}, "spacings_between_them_A": [1.575, 2.035, 1.585, 2.039, 1.585, 2.035, 1.575], "their_changes_from_the_crystal's_percent": [0.3, -0.6, 0.9, -0.4, 0.9, -0.6, 0.3], "each_face's_anions_and_any_foreign_ones_inside": {"top": ["3 O on 3 cations at 2.08 Å, -1.31 e", "2 OH on 1 cation at 1.98 Å, -0.67 e", "1 OH on 2 cations at 2.16 Å, -0.69 e", "1 OH on 3 cations at 2.25 Å, -0.68 e"], "bottom": ["3 O on 3 cations at 2.08 Å, -1.31 e", "2 OH on 1 cation at 1.98 Å, -0.67 e", "1 OH on 2 cations at 2.16 Å, -0.69 e", "1 OH on 3 cations at 2.25 Å, -0.68 e"]}, "cell_A": [[5.038, 0.0, 0.0], [0.0, 7.242, 0.0], [0.0, 0.0, 31.9]], "fractional_positions": {"H": "0.7746 0.7546 0.7804; 0.6716 0.0997 0.7633; 0.3734 0.5173 0.7313; 0.2125 0.1244 0.7309; 0.7141 0.1201 0.2691; 0.8734 0.7287 0.2687; 0.1694 0.1462 0.2368; 0.2730 0.4913 0.2196", "O": "0.7637 0.8265 0.7552; 0.6333 0.2227 0.7528; 0.4851 0.5284 0.7069; 0.1222 0.1462 0.7047; 0.9758 0.5114 0.6955; 0.6139 0.0100 0.6780; 0.1156 0.8079 0.6649; 0.5004 0.3066 0.6398; 0.5956 0.6824 0.6365; 0.0013 0.2744 0.6355; 0.4985 0.0061 0.5915; 0.0975 0.6068 0.5908; 0.9985 0.9833 0.5875; 0.6032 0.4866 0.5638; 0.1065 0.2809 0.5497; 0.4928 0.7812 0.5259; 0.6079 0.1577 0.5233; 0.9929 0.7631 0.5219; 0.4930 0.4829 0.4781; 0.1079 0.0883 0.4767; 0.9928 0.4648 0.4741; 0.6065 0.9651 0.4503; 0.1028 0.7595 0.4361; 0.4984 0.2627 0.4125; 0.5972 0.6393 0.4092; 0.9983 0.2398 0.4085; 0.5013 0.9716 0.3645; 0.0953 0.5635 0.3635; 0.0004 0.9393 0.3602; 0.6155 0.4381 0.3351; 0.1138 0.2359 0.3220; 0.4757 0.7345 0.3044; 0.6218 0.1000 0.2953; 0.9849 0.7176 0.2932; 0.1308 0.0233 0.2472; 0.2619 0.4194 0.2448", "Hf": "0.7481 0.2776 0.6949; 0.7632 0.7592 0.6947; 0.2405 0.5300 0.6472; 0.2590 0.0508 0.6437; 0.7493 0.2395 0.5839; 0.7426 0.7558 0.5794; 0.2444 0.0130 0.5339; 0.2439 0.5290 0.5301; 0.7439 0.7170 0.4700; 0.7443 0.2330 0.4661; 0.2426 0.4902 0.4206; 0.2492 0.0064 0.4161; 0.7589 0.1952 0.3563; 0.7403 0.7160 0.3528; 0.2629 0.4867 0.3053; 0.2479 0.9683 0.3051"}}, "run_times": ["a crystal's r²SCAN+rVV10 relaxation in VASP, with steps from PET-MAD (12 atoms): 430 s on 8 vCPUs (AMD EPYC).", "a search of the faces with the learned potential PET-MAD, 7 runs (48 to 60 atoms): 126 to 373 s each on 16 vCPUs (AMD EPYC, Intel Xeon).", "a film's r²SCAN+rVV10 relaxation in VASP, with steps from PET-MAD, 4 runs (48 to 60 atoms): 361 to 1,305 s each on 16 vCPUs (AMD EPYC, Intel Xeon).", "relaxations with the learned potential PET-MAD, 7 runs (48 to 60 atoms): 26 to 114 s each on 8 vCPUs (AMD EPYC, Intel Xeon).", "a film's single points in VASP, in r²SCAN+rVV10, r²SCAN, PBEsol and the LDA, with Bader's charges by critic2, 2 runs (48 to 60 atoms): 598 to 875 s each on 16 vCPUs (AMD EPYC).", "a film's one-shot HSE06 single point in VASP, after one in r²SCAN+rVV10, 2 runs (48 to 60 atoms): 619 to 1,106 s each on 16 vCPUs (AMD EPYC).", "a crystal's single points in VASP, in r²SCAN+rVV10, r²SCAN, PBEsol and the LDA, with Bader's charges by critic2, 2 runs (12 atoms): 138 to 257 s each on 8 vCPUs (AMD EPYC, Intel Xeon).", "a crystal's one-shot HSE06 single point in VASP, after one in r²SCAN+rVV10, 3 runs (12 atoms): 124 to 135 s each on 8 vCPUs (AMD EPYC, Intel Xeon).", "a crystal's r²SCAN+rVV10 relaxation in VASP, with steps from PET-MAD (12 atoms): 473 s on 16 vCPUs (AMD EPYC).", "a crystal's single points in VASP, in r²SCAN+rVV10, r²SCAN, PBEsol and the LDA, with Bader's charges by critic2 (12 atoms): 176 s on 16 vCPUs (AMD EPYC).", "a film's HSE06 single point in VASP, after one in r²SCAN+rVV10 (48 atoms): 3,309 s on 32 vCPUs (Intel Xeon).", "a crystal's HSE06 single point in VASP, after one in r²SCAN+rVV10 (12 atoms): 1,012 s on 32 vCPUs (AMD EPYC).", "a molecule's r²SCAN+rVV10 relaxation in VASP, and its single points in the other functionals (3 atoms): 457 s on 16 vCPUs (AMD EPYC)."]}